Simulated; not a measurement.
{"what": "Modifying a surface, as before an etch: added HF, on 4H-SiC(0001), with one H on each top Si atom", "coverage": "4 HF molecules in the cell, which is 4.1 per nm², or 1/3 for each (1×1) cell of the unreconstructed face", "series": "The coverage changes, through 1, 2, 3, 4 and 6 in the cell.", "method": "Plane-wave PAW DFT in our DFT code, with a smooth cutoff centred on 570 eV, a Γ-centred 3×3 mesh, a dipole correction, and Gaussian smearing of 0.02 eV, extrapolated to zero. Slabs and gases were relaxed in r²SCAN+rVV10. RPBE, rev-vdW-DF2 and HSE06 are single points on the r²SCAN+rVV10 structures and lattice, and of those only rev-vdW-DF2 has dispersion. The cell keeps the untreated lattice, so a modified layer can be strained. Energies have no zero-point, thermal or spin–orbit terms, and none is a barrier. Each slab's energy had a search for lower electronic states, spin-polarised ones included (a lighter one in HSE06). Each gas is the lowest of a few shapes, in each functional's own lowest spin, which needn't be the measured ground state.", "starting_surface": "C₄₈H₂₄Si₄₈, over 98.3 Å². The slab was cut from the bulk crystal, with 4 bilayers and an H-capped back. The lowest bilayer and its H are held. It ends on a hexagonally stacked bilayer, which is one of this polytype's two sorts of terrace.", "search": "Basin hopping with short anneals, on the learned potentials PET-MAD-XS and PET-MAD-S (1.6), which have no spin, tried 9,972 structures, with the added atoms on the surface, in its bonds and beneath it. From the lowest, 400 more were tried on another learned potential. In at least one round the lowest there didn't count, as part of its layer had come off or stood too high. The lowest structures at a neighbouring coverage (after a further search) and with other added elements were also tried here, first on a learned potential. The structure shown was missed by this coverage's own search, and made from the lowest with another element in the added one's place. The surface's own atoms could move, but none was added or lost. A structure didn't count if a molecule had come off (but for a hydride that hydrogen bonds hold), if two like added atoms had bonded, if one lay among the held atoms, or if it stood over 6 Å above the starting top. DFT calculated 21 of them and relaxed 10, with PET-MAD-S choosing the optimiser's steps. The lowest in this cell needn't be the real surface's form, nor one that it can reach.", "known_errors": "This kind's check against measurements passed for structures, and missed for energies and levels. In r²SCAN+rVV10, 25 bond lengths of adatoms on metals, Si and Ge were off by a mean 1.3% (0.03 Å), and the commonest site was right in all 30 layers, though for I on Ni(100) the lowest structure was a rebuilt one, and not the measured overlayer. It overbound H, O, Cl and I on metals by a mean 12% of the bond to the free atom (0.41 eV in 14 cases, against a mark of 8%), and by 28% in the four with a halogen. On those 14, rev-vdW-DF2 erred by 12% and RPBE by 5%. They take the lowest calculated coverage, which can be below the measured one. In r²SCAN+rVV10, eight changes of a work function, ionisation energy or electron affinity were off by a mean 38% (0.51 eV, against a mark of 25%), and 11 of 12 measured signs were right. The largest error was 87% (2.6 eV), for O on diamond, where the search found a rebuilt layer that the real surface needn't have. No binding energy was checked on a semiconductor. Against nine measured enthalpies of reactions among main-group gases, the bare electronic energies were off by a mean 2% (0.16 eV) in r²SCAN+rVV10, 8% in RPBE, 5% in rev-vdW-DF2 and 2% in HSE06. Against four of tungsten's fluorides, which also lack spin–orbit coupling, r²SCAN+rVV10 overbound by a mean 7% (0.9 eV). Removal energies haven't been checked against measurements, and aren't etch rates. They can jump by several eV between coverages, with how well the hole heals. Of about 1,600 whose remaining atoms another calculation also reached, a fifth were over 10% lower with the rest in its lowest known form. RPBE's removal energies can be far below the others'. In one test each on Si, TiN and HfO₂, relaxing the slabs in RPBE at its own volume raised them by 1, 5 and 19% (up to 0.65 eV), which closed under a fifth of that difference. A second search, twice as hard and from another seed, ended over 0.05 eV a cell above or below the first in 3 of 78 plain overlayers, and in 33 of 76 rebuilt layers. Those 33 differed by a median 3% of the mean reaction energy (0.04 eV), and four by over 10%. On the same structures and one k-point, VASP differed from our DFT code by a mean 0.7% in both 173 reaction energies (0.01 eV) and 100 removal energies (0.03 eV). Lower structures can still have been missed. A rebuilt layer's shift of levels depends on the structure that its search ended in, which all the methods share. In 76 such layers a second search moved it by a mean 22% (0.24 eV) in r²SCAN+rVV10, and by up to 2 eV, with a change of sign. It moved 78 plain overlayers' shifts by a mean 4%, and seven of those by 0.05 to 0.5 eV.", "lowest_structure_in_r²SCAN+rVV10": "Back bonds broken in the cell: 5. Added atoms that lie beneath a neighbour: 0. Atoms other than H, N, O, S and halogens that lie over 1.2 Å from the starting places that they best match: 1 C (up to 4.3 Å; 1 lifted by over 1.5 Å, and at most 2.5) and 1 Si (up to 3.2 Å; 1 lifted by over 1.5 Å, and at most 2.8). Still whole: 0 of the 4 HF. New bonds among the surface's own atoms: 1 C–Si.", "reaction_energies_eV (negative is downhill)": [{"reaction": "HF(g) → HF(surface, split or whole)", "mean_from_the_starting_surface": {"r²SCAN+rVV10": -1.1, "RPBE": -0.68, "rev-vdW-DF2": -0.94, "HSE06": -0.88}, "methods_on_its_sign": "they agree", "mean_from_3_to_4_in_the_cell": {"r²SCAN+rVV10": -1.27, "RPBE": -0.67, "rev-vdW-DF2": -1.1, "HSE06": -1.0}}], "taking_off_an_atom": {"about": "The energy to take one atom of the surface into the gas, alone or with ligands from within 5 Å. PET-MAD-S ranked up to 12 unlike atoms that have enough within that reach, mostly with only their own and the nearest others, and DFT relaxed what the easiest of those left behind. That had no further search, so each value is an upper bound on its reaction's energy in this cell. A lone atom was taken from a modified site. Bonds and moves are net changes, since a like atom can drop into the hole. Only these products were tried.", "from_this_surface": [{"leaves_as": "SiHF₂(g)", "its_unpaired_electrons_in_r²SCAN+rVV10": 1, "energy_eV": {"r²SCAN+rVV10": 4.08, "RPBE": 3.39, "rev-vdW-DF2": 4.07, "HSE06": 3.89}, "methods_on_the_sign": "they agree", "bonds_cut": {"C–Si": 1}, "its_ligands": "It had 3 of its 3 ligands already.", "atoms_tried": 6, "largest_move_of_the_rest_Å": 0.56}], "from_the_starting_surface": [{"leaves_as": "SiH(g)", "its_unpaired_electrons_in_r²SCAN+rVV10": 1, "energy_eV": {"r²SCAN+rVV10": 8.94, "RPBE": 7.86, "rev-vdW-DF2": 8.6, "HSE06": 8.72}, "methods_on_the_sign": "they agree", "bonds_cut": {"C–Si": 3, "Si–H": 2}, "net_bonds_gained_by_the_rest": {"C–H": 1}, "its_ligands": "It had 1 of its 1 ligand, but by the net change it left 1 of those behind, and took 1 from other atoms.", "atoms_tried": 1, "largest_move_of_the_rest_Å": 1.93}]}, "the_modified_layer": {"about": "All in r²SCAN+rVV10, as means over each group. For the surface's own atoms, two numbers are the values before and after the modification. Bonds are judged by distance. A back bond joins two of the starting surface's atoms, other than H and terminal groups, and counts as broken once it's 25% longer or another atom has gone into it. ICOHP (more negative for a stronger covalent bond, and not a bond energy) and the bond order ICOBI come from our DFT code's own, still provisional projection, and compare only between bonds of the same elements. Bader's charges are left out where their basins are in doubt. Löwdin's depend on the projection, and show only trends. The starting surface already has atoms like the added ones, so which count as added, here and in the structure, goes only by matching their places, and differs from the net change. That also counts any contact that has only slipped across our limit for a bond, with hardly a move.", "added_atoms": [{"atoms": "4 F, bonded to 1 Si", "height_over_those_Å": 1.26, "Bader_charge_e": -0.87, "Löwdin_charge_e": -0.48, "F–Si": {"length_Å": 1.594, "ICOHP_eV": -8.68, "ICOBI": 0.67}}, {"atoms": "2 H, bonded to 1 Si", "height_over_those_Å": 0.98, "Bader_charge_e": -0.7, "Löwdin_charge_e": -0.13, "H–Si": {"length_Å": 1.475, "ICOHP_eV": -6.49, "ICOBI": 0.86}}, {"atoms": "2 H, bonded to 1 C", "height_over_those_Å": 0.39, "Bader_charge_e": 0.04, "Löwdin_charge_e": 0.21, "H–C": {"length_Å": 1.092, "ICOHP_eV": -8.53, "ICOBI": 0.9}}], "net_change_in_the_count_of_H_atoms, by_their_bonds_to_atoms_other_than_H": {"H on C": 4}, "lowest_and_highest_added_atom_over_the_starting_top_Å": [-2.58, 2.5], "mean_distance_to_the_nearest_like_added_atom_Å": {"H": 2.48, "F": 3.61}, "the_surface's_atoms": [{"atoms": "1 C, bonded to 1 H of the added atoms", "rise_Å": -0.02, "Bader_charge_e": [-2.89, -2.2], "change_of_Löwdin_charge_e": 0.07, "back_bonds_an_atom": {"before": 4.0, "kept": 3.0, "broken": 1.0}, "kept_back_bonds": {"to": "Si", "length_Å": [1.883, 1.873], "ICOHP_eV": [-7.08, -7.3], "ICOBI": [0.839, 0.847]}}, {"atoms": "1 lifted C, bonded to 1 H of the added atoms", "rise_Å": 2.55, "Bader_charge_e": [-2.89, -1.54], "change_of_Löwdin_charge_e": 0.09, "back_bonds_an_atom": {"before": 4.0, "kept": 1.0, "broken": 3.0, "new": {"Si": 1.0}}, "kept_back_bonds": {"to": "Si", "length_Å": [1.879, 1.85], "ICOHP_eV": [-7.02, -7.39], "ICOBI": [0.842, 0.852]}}, {"atoms": "2 Si, bonded to 1 F of the added atoms", "rise_Å": -0.02, "Bader_charge_e": [2.87, 3.05], "change_of_Löwdin_charge_e": 0.45, "back_bonds_an_atom": {"before": 3.0, "kept": 3.0}, "kept_back_bonds": {"to": "C", "length_Å": [1.879, 1.859], "ICOHP_eV": [-7.02, -7.44], "ICOBI": [0.842, 0.817]}}, {"atoms": "1 lifted Si, bonded to 2 F of the added atoms", "rise_Å": 2.82, "Bader_charge_e": [2.87, 3.14], "change_of_Löwdin_charge_e": 0.64, "back_bonds_an_atom": {"before": 3.0, "kept": 1.0, "broken": 2.0}, "kept_back_bonds": {"to": "C", "length_Å": [1.879, 1.85], "ICOHP_eV": [-7.02, -7.39], "ICOBI": [0.842, 0.852]}}, {"atoms": "2 Si, bonded to 1 H of the added atoms", "rise_Å": 0.13, "Bader_charge_e": [2.88, 2.85], "change_of_Löwdin_charge_e": -0.14, "back_bonds_an_atom": {"before": 3.5, "kept": 2.5, "broken": 1.0}, "kept_back_bonds": {"to": "C", "length_Å": [1.883, 1.872], "ICOHP_eV": [-7.09, -7.07], "ICOBI": [0.832, 0.854]}}], "broken_back_bonds_in_the_cell": 5}, "levels_eV": {"about": "The edges are the highest filled and lowest empty levels on the mesh, from the vacuum over the top face. The whole slab's are often states of its untreated back, so the upper half's take only levels with a third or more of their weight above about the starting slab's middle, and can jump by 1 eV or more as a level crosses that share. They are a thin slab's, which may be surface states, and aren't the bulk's ionisation energy or electron affinity.", "edges": {"r²SCAN+rVV10": {"before": {"whole_slab": [-6.13, -3.29], "upper_half": [-6.39, -3.29]}, "after": {"whole_slab": [-6.75, -3.98], "upper_half": [-6.99, -3.98]}}, "HSE06": {"before": {"whole_slab": [-6.5, -3.08], "upper_half": [-6.76, -3.08]}, "after": {"whole_slab": [-7.18, -3.83], "upper_half": [-7.44, -3.83]}}}, "rise_of_the_vacuum_level_over_the_held_atoms'_potential": {"r²SCAN+rVV10": 0.61, "RPBE": 0.59, "rev-vdW-DF2": 0.6, "HSE06": 0.68}}, "other_structures": {"others_that_r²SCAN+rVV10_relaxed_to_within_0.01_to_0.2_eV_a_cell": 1, "some_with_other_sites_or_bonds (which needn't be the next lowest)": [{"r²SCAN+rVV10_energy_above_this_one_eV_a_cell": 0.12, "added_atoms": "3 F bonded to 1 Si; 2 H bonded to 1 C; 2 H bonded to 1 Si; 1 F bonded to 1 Si, with at least one of those over 0.6 Å above it. Broken bonds of the surface's own: 4."}, {"r²SCAN+rVV10_energy_above_this_one_eV_a_cell": 0.68, "added_atoms": "4 F bonded to 1 Si; 3 H bonded to 1 Si; 1 H bonded to 1 C. Broken bonds of the surface's own: 4."}]}, "structure": {"about": "Relaxed in r²SCAN+rVV10, in Cartesian Å, and without its 60 deepest atoms.", "cell": [[10.652, 0.0, 0.0], [-5.326, 9.225, 0.0], [0.0, 0.0, 30.0]], "added": ["F 6.98 3.16 15.27", "F -1.19 3.42 14.75", "H 8.84 0.98 13.59", "F 2.64 4.61 12.86", "F -2.63 7.70 12.84", "H -0.70 3.80 12.06", "H 7.66 3.82 11.04", "H -0.90 4.62 10.18"], "others": ["Si 8.04 3.20 14.09", "H 7.10 1.07 13.55", "H 7.74 4.40 13.28", "C 8.01 1.57 13.20", "H 0.58 2.04 12.85", "H 0.59 7.22 12.84", "H 5.31 6.16 12.76", "H 2.83 7.68 12.75", "H 5.31 3.05 12.75", "H 2.82 1.53 12.75", "H 5.30 9.04 12.74", "H 5.24 0.16 12.73", "H -0.69 5.44 12.12", "Si 0.15 6.52 11.61", "Si 0.15 2.70 11.59", "Si 8.00 1.50 11.32", "Si 5.33 6.14 11.28", "Si 2.71 7.68 11.27", "Si 2.71 1.55 11.27", "Si 5.33 3.08 11.26", "Si 2.64 4.61 11.26", "Si 5.33 9.15 11.26", "Si 5.32 0.07 11.26", "Si -2.65 7.74 11.24", "H -2.97 5.43 11.07", "C 1.76 6.15 10.69", "C 1.77 3.08 10.69", "C 1.78 9.21 10.68", "C 9.76 1.47 10.67", "C 1.78 0.03 10.66", "C 4.43 4.61 10.66", "C -0.89 7.75 10.66", "C -3.56 6.24 10.64", "C 7.09 2.98 10.64", "C 4.45 7.65 10.60", "C 4.45 1.57 10.60", "Si 1.76 6.15 8.79", "Si 1.76 3.08 8.79", "Si 9.77 1.53 8.78", "Si 1.78 9.22 8.78", "Si -0.88 7.69 8.77", "Si 4.44 4.61 8.76", "Si 1.78 0.01 8.76", "Si 7.11 3.06 8.76", "Si -3.55 6.16 8.76", "Si 4.44 7.68 8.74", "Si 4.44 1.55 8.74", "Si -0.89 4.61 8.69", "C 2.65 4.61 8.15", "C 2.66 7.68 8.13", "C 0.00 3.07 8.13", "C 8.00 1.53 8.13", "C 7.98 4.61 8.13", "C -2.66 7.69 8.13", "C 2.66 1.55 8.13", "C 0.00 6.16 8.13", "C 5.33 0.00 8.13", "C -5.32 9.22 8.12", "C 5.33 6.14 8.12", "C 5.33 3.08 8.11"]}, "beyond_DFT": {"method": "The RPA is exact exchange and the random-phase approximation's correlation on PBEsol's orbitals, in our DFT code, as single points without spin on the r²SCAN+rVV10 structures, and rSE adds renormalised single excitations. The slabs have one shifted k-point, or 2×2 where that needed a large correction, and 10 Å or more of vacuum, and the response a cutoff of 200 eV, with our DFT code's own corrections for the mesh and that cutoff. A 2×2 mesh moved three such energies by at most 2%, and six with large corrections by 1 to 22% (about 0.02 eV at most). 400 eV moved three on Si(100) by about 1%. These values haven't been checked against measurements.", "k_mesh": "1×1", "reaction": "HF(g) → HF(surface, split or whole)", "mean_from_the_starting_surface_eV": {"RPA": -0.91, "RPA+rSE": -1.1}}, "second_code": {"method": "r²SCAN+rVV10 single points on the same structures, in our DFT code and in VASP (600 eV), in eV. Both use one k-point, so they compare the codes and aren't converged values.", "HF(g) → HF(surface, split or whole)": {"our DFT code": -1.1, "VASP": -1.08}, "taking off SiHF₂(g)": {"our DFT code": 4.08, "VASP": 4.09}}, "run_times": ["r²SCAN+rVV10 relaxation of the starting surface in our DFT code, with other functionals' single points (120 atoms): 1,669 s on 16 vCPUs (Intel Xeon).", "r²SCAN+rVV10 relaxations of a gas in our DFT code, with other functionals' single points, 3 runs (2 to 4 atoms): 501 to 1,851 s each on 8 vCPUs (AMD EPYC, Intel Xeon).", "relaxations with the treatment undone, on the learned potential PET-MAD-S (1.6): 23 s on 16 vCPUs (AMD EPYC 9755).", "r²SCAN+rVV10 relaxations of the surfaces that products leave behind, in our DFT code, with other functionals' single points, 3 runs (118 to 124 atoms): 731 to 1,435 s each on 16 vCPUs (AMD EPYC, Intel Xeon, Intel Xeon 6975P-C).", "HSE06 single points in our DFT code, from r²SCAN+rVV10's states (120 atoms): 1,717 s on 32 vCPUs (Intel Xeon).", "HSE06 single points in our DFT code, from r²SCAN+rVV10's states, 2 runs (118 to 128 atoms): 40 to 60 s each on one H100.", "basin hopping on the learned potentials PET-MAD-XS and PET-MAD-S (1.6), 5 runs (128 atoms): 2,248 to 4,254 s each on 16 vCPUs (AMD EPYC, Intel Xeon).", "relaxations with a learned potential, and not DFT, 6 runs (128 atoms): 1 to 38 s each on one shared H100.", "r²SCAN+rVV10 relaxations of a coverage's candidates in our DFT code, with other functionals' single points, 2 runs (128 atoms): 846 to 4,198 s each on 16 vCPUs (Intel Xeon, Intel Xeon 6975P-C).", "a look for atoms to remove, on the learned potential PET-MAD-S (1.6): 45 s on 16 vCPUs (Intel Xeon).", "single point with r²SCAN+rVV10 in our DFT code, 3 runs (120 to 128 atoms): 65 to 122 s each on 16 vCPUs (AMD EPYC 9755, Intel Xeon, Intel Xeon 6975P-C).", "the RPA on PBEsol's orbitals, in our DFT code, 2 runs (120 to 128 atoms): 37 to 39 s each on one H100.", "the RPA on PBEsol's orbitals, in our DFT code (2 atoms): 10 s on one H200."]}